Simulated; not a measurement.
{"formula": "CaTi(BO3)2", "space_group": "R-3", "property": "dielectric response", "method": {"name": "r²SCAN perturbation theory, at 0 K", "program": "dft", "known_error": "In our tests against measurements, in r²SCAN, electronic permittivities under 5, in transition metals' compounds, were typically 10% off (4 crystals), and static ones under 20 were 4% off (85, mostly measured at room temperature)."}, "notes": ["The indices and the reflectance, at normal incidence, hold well below the gap and above the vibrations, and the polarisability is by Clausius and Mossotti's relation. A single permittivity is a mean over directions, and the single index and the reflectance follow from the mean electronic permittivity. The principal indices are listed lowest first, and the birefringence is their spread.", "Tensors have x along a and y in the plane of a and b, and a Born tensor is that of the atom at its site's listed position, with a row for each direction of the field.", "The listed frequencies are harmonic, at Γ and transverse, with each degenerate set given once. Stability away from Γ wasn't calculated.", "The remaining notes are on the crystal's structure and ground state.", "In a wide-gap oxide of Ti, V, Nb, Ta, Mo or W, the gap in r²SCAN is typically 0 to 15% below the measured edge of absorption, by our tests."], "caution": "Some of these results are doubtful; see the notes after them.", "values": {"static_permittivity": 14.4, "electronic_permittivity": 3.81, "ionic_permittivity": 10.6, "refractive_index": 1.95, "principal_refractive_indices": [1.804, 2.021, 2.021], "birefringence": 0.217, "reflectance_below_the_gap": 0.104, "electronic_polarisability_Å3_per_formula_unit": 12.1, "static_permittivity_tensor": [[16.4, 0, 0], [0, 16.4, 0], [0, 0, 10.4]], "electronic_permittivity_tensor": [[4.08, 0, 0], [0, 4.08, 0], [0, 0, 3.26]], "born_charges_e": [{"site": "Ca", "mean": 2.65, "tensor": [[2.44, -0.11, 0], [0.11, 2.44, 0], [0, 0, 3.07]]}, {"site": "Ti", "mean": 5.32, "tensor": [[5.83, -0.69, 0], [0.69, 5.83, 0], [0, 0, 4.31]]}, {"site": "B", "mean": 2.58, "tensor": [[3.49, 0.6, 0], [-0.6, 3.49, 0], [0, 0, 0.77]]}, {"site": "O", "mean": -2.19, "tensor": [[-2.95, -0.84, -0.89], [-0.71, -2.13, -0.09], [-0.6, 0.1, -1.49]]}], "infrared_active_frequencies_cm-1": [178, 197, 274, 306, 324, 417, 621, 705, 964, 1207], "permittivity_that_each_adds": [1.04, 1.47, 0.34, 0.29, 5.87, 0.42, 0.2, 0.19, 0.02, 0.79], "other_optical_frequencies_cm-1": [213, 287, 394, 448, 633, 735, 983, 1226], "highest_polar_longitudinal_frequency_cm-1": 1398}, "structure": {"cell": {"a": 4.816, "c": 15.602}, "sites": [["Ca", "3a", 0, 0, 0], ["Ti", "3b", 0, 0, 0.5], ["B", "6c", 0, 0, 0.2385], ["O", "18f", 0.0273, 0.4082, 0.9071]], "relaxed_in": "r²SCAN", "starting_structure": "a calculated one, made by putting other elements into a structure from the Materials Project or the Crystallography Open Database and relaxing it with the learned potential PET-OMat"}, "ground_state": {"method": "r²SCAN", "program": "dft", "energy_above_hull_meV_per_atom": 7, "magnetic_order": "none"}, "notes_on_the_results": {"notes": ["The k-mesh may be coarse for the vibrations. It wasn't refined further, since a small error in their forces would change the static permittivity by under 4%.", "Of the 10.6 that the ions add to the mean permittivity, 5.87 comes from the vibration at 324 cm⁻¹ (kinetic energy 50% O and 44% Ti), 1.47 from that at 197 cm⁻¹ (51% Ca and 46% O) and 1.04 from that at 178 cm⁻¹ (61% Ca and 31% O). The polar vibrations' mean frequency, weighted by what each adds and taken over inverse squares, is 277 cm⁻¹.", "The lowest optical vibration's kinetic energy is 61% Ca and 31% O, and the highest one's 75% B and 25% O.", "The structure's symmetry forbids piezoelectricity."]}, "run_times": {"this_property": ["r²SCAN DFPT Γ-point phonons, permittivity and Born charges with their ground state (10 atoms, 98 k-points, further k-points of its own for the field's response): 13 s on 16 vCPUs (AMD EPYC)."]}}